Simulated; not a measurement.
{"material": "amorphous Al₀.₅Si₀.₅O₁.₀₇N₀.₄₆ on GaN", "family": "amorphous insulators on GaN and silicon carbide", "design": {"channel": "GaN", "host": "Al", "guest": "Si", "share": 0.5, "nitrogen": 0.3}, "what": "one periodic stack of amorphous Al₀.₅Si₀.₅O₁.₀₇N₀.₄₆ and GaN(0001), with two interfaces", "formula": "Al26Ga120H18N146O61Si26", "method": "Quenched from the melt with the learned potential PET-MAD, and partly relaxed in r²SCAN with the channel's inner planes held. The barriers use this stack's line-up, HSE06 edges for the channel, and dielectric-dependent PBE0 edges for the vibrating glass. The channel is two mirrored halves, whose backs are capped with hydrogen and face each other across a gap.", "check_against_measurements": {"summary": "Barriers for holes were compared with 18 photoemission values from three groups, mostly of simple oxides on GaN. A change of insulator within one group's values was 0.63 eV off, against 1.03 eV for predicting no change, but among the metal oxides alone it was hardly better than predicting no change. Barriers for electrons failed the same check (1.6 eV off, no better than no change), and oxynitrides, the interface's own dipole and the other properties are unchecked.", "properties": {"barrier for holes": {"bar": "missed, with an error in a change of 0.63 eV, where 0.5 was allowed and predicting no change gives 1.03", "least_change_taken_as_resolved": "0.65 eV"}}, "failed": {"barrier for electrons": "an error in a change of 1.63 eV, against a bar of 0.50 and 1.60 for predicting no change"}}, "known_limit": "Against 12 measured cases on GaN and SiC, ten of this method's conduction edges were within about 0.8 eV, as often high as low. MgO's was about 3 eV too low, and that of an oxide of Al and Ti 1.5 eV too high. So a change in the barrier for electrons between insulators was no better than predicting none.", "caveats": ["By our own rule, a cell is partly crystallised if its cations' strongest Bragg peak is over half a perfect crystal's. Glassy ones have 0.15 to 0.4 of it, and some lie between.", "The hybrid's gaps of these glasses can miss those of real films by about 2 eV either way. Silica's is 9.9 eV against a measured 8.9 (Afanas'ev and Stesmans, 2000), and MgO's barriers on GaN are 2.3 eV for holes and 0.1 for electrons, against a measured 1.2 and 2.8 (Supardan and colleagues, 2019)."], "against_photoemission": "This very pair wasn't compared. In the check's Al₂O₃ on GaN, the insulator's conduction edge over the channel's valence edge is 0.13 eV above the median of 3 series of measurements (whose values span 0.8 eV), and the barrier for holes is within 0.1 eV of the median of 2 series of measurements (whose values span 0.8 eV). In the check's Al₀.₆₄Ti₀.₃₆O₁.₆₈ on GaN, the insulator's conduction edge over the channel's valence edge is 1.55 eV above one group's measured value, and the barrier for holes is 0.66 eV above one group's measured value. In the check's SiO₂ on GaN, the barrier for holes is within 0.1 eV of the median of 2 series of measurements (whose values span 1.2 eV). Nitrogen moves the valence edge, and this design may miss by another amount.", "quench_ps": 13.8, "partly_crystallised": false, "strongest_bragg_peak_of_the_cations": 0.181, "barriers_ev": {"electrons": 3.298, "holes": -0.037}, "r2scan_gap_at_one_k_point_ev": 0.172, "largest_force_left_ev_angstrom": 0.126, "structure_from_learned_potential": {"lattice_angstrom": [[9.567, 5.524, 0.0], [-9.567, 5.524, 0.0], [0.0, 0.0, 46.952]], "sites_fractional": [["Ga", 0.0092, 0.5054, 0.599], ["Ga", 0.1718, 0.836, 0.5948], ["Ga", 0.0031, 0.0037, 0.5982], ["Ga", 0.1753, 0.346, 0.5982], ["Ga", 0.3438, 0.6738, 0.5972], ["Ga", 0.3307, 0.1688, 0.596], ["Ga", 0.5084, 0.5, 0.598], ["Ga", 0.6695, 0.8336, 0.5996], ["Ga", 0.502, 0.0028, 0.5971], ["Ga", 0.6675, 0.3314, 0.5981], ["Ga", 0.8395, 0.6698, 0.5944], ["Ga", 0.8345, 0.1658, 0.598], ["N", 0.1737, 0.6697, 0.5831], ["N", 0.3376, 0.0055, 0.5834], ["N", 0.1664, 0.1731, 0.5842], ["N", 0.3458, 0.5074, 0.5836], ["N", 0.5073, 0.84, 0.5837], ["N", 0.5015, 0.3314, 0.5833], ["N", 0.6707, 0.6685, 0.5839], ["N", 0.8355, 0.0004, 0.5845], ["N", 0.6695, 0.1673, 0.5841], ["N", 0.8376, 0.4986, 0.5846], ["N", 0.0051, 0.8384, 0.583], ["N", 0.0013, 0.334, 0.5851], ["Ga", 0.1674, 0.6663, 0.542], ["Ga", 0.3345, 0.001, 0.5417], ["Ga", 0.1661, 0.1676, 0.5424], ["Ga", 0.3353, 0.501, 0.5423], ["Ga", 0.5011, 0.834, 0.5423], ["Ga", 0.5004, 0.3334, 0.5421], ["Ga", 0.6662, 0.667, 0.5423], ["Ga", 0.8332, 0.9996, 0.5428], ["Ga", 0.6672, 0.1667, 0.5423], ["Ga", 0.8341, 0.4989, 0.5425], ["Ga", 0.0007, 0.8346, 0.5416], ["Ga", 0.0, 0.3333, 0.5429], ["N", 0.0, 0.5, 0.5286], ["N", 0.1667, 0.8333, 0.5286], ["N", 0.0, 0.0, 0.5286], ["N", 0.1667, 0.3333, 0.5286], ["N", 0.3333, 0.6667, 0.5286], ["N", 0.3333, 0.1667, 0.5286], ["N", 0.5, 0.5, 0.5286], ["N", 0.6667, 0.8333, 0.5286], ["N", 0.5, 0.0, 0.5286], ["N", 0.6667, 0.3333, 0.5286], ["N", 0.8333, 0.6667, 0.5286], ["N", 0.8333, 0.1667, 0.5286], ["Ga", 0.0, 0.5, 0.4869], ["Ga", 0.1667, 0.8333, 0.4869], ["Ga", 0.0, 0.0, 0.4869], ["Ga", 0.1667, 0.3333, 0.4869], ["Ga", 0.3333, 0.6667, 0.4869], ["Ga", 0.3333, 0.1667, 0.4869], ["Ga", 0.5, 0.5, 0.4869], ["Ga", 0.6667, 0.8333, 0.4869], ["Ga", 0.5, 0.0, 0.4869], ["Ga", 0.6667, 0.3333, 0.4869], ["Ga", 0.8333, 0.6667, 0.4869], ["Ga", 0.8333, 0.1667, 0.4869], ["N", 0.1667, 0.6667, 0.4733], ["N", 0.3333, 1.0, 0.4733], ["N", 0.1667, 0.1667, 0.4733], ["N", 0.3333, 0.5, 0.4733], ["N", 0.5, 0.8333, 0.4733], ["N", 0.5, 0.3333, 0.4733], ["N", 0.6667, 0.6667, 0.4733], ["N", 0.8333, 1.0, 0.4733], ["N", 0.6667, 0.1667, 0.4733], ["N", 0.8333, 0.5, 0.4733], ["N", 0.0, 0.8333, 0.4733], ["N", 1.0, 0.3333, 0.4733], ["Ga", 0.1667, 0.6667, 0.4316], ["Ga", 0.3333, 1.0, 0.4316], ["Ga", 0.1667, 0.1667, 0.4316], ["Ga", 0.3333, 0.5, 0.4316], ["Ga", 0.5, 0.8333, 0.4316], ["Ga", 0.5, 0.3333, 0.4316], ["Ga", 0.6667, 0.6667, 0.4316], ["Ga", 0.8333, 1.0, 0.4316], ["Ga", 0.6667, 0.1667, 0.4316], ["Ga", 0.8333, 0.5, 0.4316], ["Ga", 0.0, 0.8333, 0.4316], ["Ga", 1.0, 0.3333, 0.4316], ["N", 0.0, 0.5, 0.418], ["N", 0.1667, 0.8333, 0.418], ["N", 0.0, 0.0, 0.418], ["N", 0.1667, 0.3333, 0.418], ["N", 0.3333, 0.6667, 0.418], ["N", 0.3333, 0.1667, 0.418], ["N", 0.5, 0.5, 0.418], ["N", 0.6667, 0.8333, 0.418], ["N", 0.5, 0.0, 0.418], ["N", 0.6667, 0.3333, 0.418], ["N", 0.8333, 0.6667, 0.418], ["N", 0.8333, 0.1667, 0.418], ["Ga", 0.0, 0.5, 0.3763], ["Ga", 0.1667, 0.8333, 0.3763], ["Ga", 0.0, 0.0, 0.3763], ["Ga", 0.1667, 0.3333, 0.3763], ["Ga", 0.3333, 0.6667, 0.3763], ["Ga", 0.3333, 0.1667, 0.3763], ["Ga", 0.5, 0.5, 0.3763], ["Ga", 0.6667, 0.8333, 0.3763], ["Ga", 0.5, 0.0, 0.3763], ["Ga", 0.6667, 0.3333, 0.3763], ["Ga", 0.8333, 0.6667, 0.3763], ["Ga", 0.8333, 0.1667, 0.3763], ["N", 0.1667, 0.6667, 0.3627], ["N", 0.3333, 1.0, 0.3627], ["N", 0.1667, 0.1667, 0.3627], ["N", 0.3333, 0.5, 0.3627], ["N", 0.5, 0.8333, 0.3627], ["N", 0.5, 0.3333, 0.3627], ["N", 0.6667, 0.6667, 0.3627], ["N", 0.8333, 1.0, 0.3627], ["N", 0.6667, 0.1667, 0.3627], ["N", 0.8333, 0.5, 0.3627], ["N", 0.0, 0.8333, 0.3627], ["N", 1.0, 0.3333, 0.3627], ["H", 0.3333, 1.0, 0.341], ["H", 0.1667, 0.1667, 0.341], ["H", 0.3333, 0.5, 0.341], ["H", 0.5, 0.8333, 0.341], ["H", 0.6667, 0.6667, 0.341], ["H", 0.6667, 0.1667, 0.341], ["H", 0.8333, 0.5, 0.341], ["H", 0.0, 0.8333, 0.341], ["H", 1.0, 0.3333, 0.341], ["Ga", 0.0024, 0.5047, 0.002], ["Ga", 0.1709, 0.8446, 0.9976], ["Ga", 0.9856, 0.9953, 0.9993], ["Ga", 0.1636, 0.3324, 0.0014], ["Ga", 0.3317, 0.6653, 0.0028], ["Ga", 0.3337, 0.161, 0.9943], ["Ga", 0.4986, 0.4953, 0.0039], ["Ga", 0.6574, 0.8251, 0.0005], ["Ga", 0.5003, 0.9994, 0.9997], ["Ga", 0.664, 0.3309, 0.0033], ["Ga", 0.8374, 0.664, 0.0003], ["Ga", 0.8255, 0.1677, 0.0025], ["N", 0.1684, 0.6741, 0.0137], ["N", 0.3345, 0.0025, 0.0129], ["N", 0.1621, 0.1621, 0.01], ["N", 0.3295, 0.4968, 0.0147], ["N", 0.4954, 0.8297, 0.0144], ["N", 0.4922, 0.3259, 0.014], ["N", 0.6692, 0.6624, 0.0144], ["N", 0.8229, 0.9972, 0.0141], ["N", 0.6631, 0.1656, 0.016], ["N", 0.8337, 0.4972, 0.0147], ["N", 0.9993, 0.8373, 0.0129], ["N", 0.9987, 0.3347, 0.0142], ["Ga", 0.1672, 0.6689, 0.0556], ["Ga", 0.3335, 0.0007, 0.0544], ["Ga", 0.1671, 0.1653, 0.0541], ["Ga", 0.3327, 0.4996, 0.0564], ["Ga", 0.5001, 0.8339, 0.0558], ["Ga", 0.4979, 0.3307, 0.0555], ["Ga", 0.6681, 0.6667, 0.0558], ["Ga", 0.8322, 0.9994, 0.0556], ["Ga", 0.6659, 0.166, 0.0565], ["Ga", 0.8333, 0.4998, 0.0561], ["Ga", 0.0005, 0.8341, 0.0549], ["Ga", 0.9998, 0.3337, 0.056], ["N", 0.0, 0.5, 0.0689], ["N", 0.1667, 0.8333, 0.0689], ["N", 0.0, 0.0, 0.0689], ["N", 0.1667, 0.3333, 0.0689], ["N", 0.3333, 0.6667, 0.0689], ["N", 0.3333, 0.1667, 0.0689], ["N", 0.5, 0.5, 0.0689], ["N", 0.6667, 0.8333, 0.0689], ["N", 0.5, 0.0, 0.0689], ["N", 0.6667, 0.3333, 0.0689], ["N", 0.8333, 0.6667, 0.0689], ["N", 0.8333, 0.1667, 0.0689], ["Ga", 0.0, 0.5, 0.1106], ["Ga", 0.1667, 0.8333, 0.1106], ["Ga", 0.0, 0.0, 0.1106], ["Ga", 0.1667, 0.3333, 0.1106], ["Ga", 0.3333, 0.6667, 0.1106], ["Ga", 0.3333, 0.1667, 0.1106], ["Ga", 0.5, 0.5, 0.1106], ["Ga", 0.6667, 0.8333, 0.1106], ["Ga", 0.5, 0.0, 0.1106], ["Ga", 0.6667, 0.3333, 0.1106], ["Ga", 0.8333, 0.6667, 0.1106], ["Ga", 0.8333, 0.1667, 0.1106], ["N", 0.1667, 0.6667, 0.1243], ["N", 0.3333, 1.0, 0.1243], ["N", 0.1667, 0.1667, 0.1243], ["N", 0.3333, 0.5, 0.1243], ["N", 0.5, 0.8333, 0.1243], ["N", 0.5, 0.3333, 0.1243], ["N", 0.6667, 0.6667, 0.1243], ["N", 0.8333, 1.0, 0.1243], ["N", 0.6667, 0.1667, 0.1243], ["N", 0.8333, 0.5, 0.1243], ["N", 0.0, 0.8333, 0.1243], ["N", 1.0, 0.3333, 0.1243], ["Ga", 0.1667, 0.6667, 0.1659], ["Ga", 0.3333, 1.0, 0.1659], ["Ga", 0.1667, 0.1667, 0.1659], ["Ga", 0.3333, 0.5, 0.1659], ["Ga", 0.5, 0.8333, 0.1659], ["Ga", 0.5, 0.3333, 0.1659], ["Ga", 0.6667, 0.6667, 0.1659], ["Ga", 0.8333, 1.0, 0.1659], ["Ga", 0.6667, 0.1667, 0.1659], ["Ga", 0.8333, 0.5, 0.1659], ["Ga", 0.0, 0.8333, 0.1659], ["Ga", 1.0, 0.3333, 0.1659], ["N", 0.0, 0.5, 0.1796], ["N", 0.1667, 0.8333, 0.1796], ["N", 0.0, 0.0, 0.1796], ["N", 0.1667, 0.3333, 0.1796], ["N", 0.3333, 0.6667, 0.1796], ["N", 0.3333, 0.1667, 0.1796], ["N", 0.5, 0.5, 0.1796], ["N", 0.6667, 0.8333, 0.1796], ["N", 0.5, 0.0, 0.1796], ["N", 0.6667, 0.3333, 0.1796], ["N", 0.8333, 0.6667, 0.1796], ["N", 0.8333, 0.1667, 0.1796], ["Ga", 0.0, 0.5, 0.2213], ["Ga", 0.1667, 0.8333, 0.2213], ["Ga", 0.0, 0.0, 0.2213], ["Ga", 0.1667, 0.3333, 0.2213], ["Ga", 0.3333, 0.6667, 0.2213], ["Ga", 0.3333, 0.1667, 0.2213], ["Ga", 0.5, 0.5, 0.2213], ["Ga", 0.6667, 0.8333, 0.2213], ["Ga", 0.5, 0.0, 0.2213], ["Ga", 0.6667, 0.3333, 0.2213], ["Ga", 0.8333, 0.6667, 0.2213], ["Ga", 0.8333, 0.1667, 0.2213], ["N", 0.1667, 0.6667, 0.2349], ["N", 0.3333, 1.0, 0.2349], ["N", 0.1667, 0.1667, 0.2349], ["N", 0.3333, 0.5, 0.2349], ["N", 0.5, 0.8333, 0.2349], ["N", 0.5, 0.3333, 0.2349], ["N", 0.6667, 0.6667, 0.2349], ["N", 0.8333, 1.0, 0.2349], ["N", 0.6667, 0.1667, 0.2349], ["N", 0.8333, 0.5, 0.2349], ["N", 0.0, 0.8333, 0.2349], ["N", 1.0, 0.3333, 0.2349], ["H", 0.3333, 1.0, 0.2566], ["H", 0.1667, 0.1667, 0.2566], ["H", 0.3333, 0.5, 0.2566], ["H", 0.5, 0.8333, 0.2566], ["H", 0.6667, 0.6667, 0.2566], ["H", 0.6667, 0.1667, 0.2566], ["H", 0.8333, 0.5, 0.2566], ["H", 0.0, 0.8333, 0.2566], ["H", 1.0, 0.3333, 0.2566], ["Si", 0.0094, 0.1895, 0.7031], ["Si", 0.5293, 0.1988, 0.8366], ["O", 0.0955, 0.3825, 0.8253], ["O", 0.8559, 0.0446, 0.6897], ["N", 0.3178, 0.9383, 0.7895], ["O", 0.3283, 0.5115, 0.7721], ["Si", 0.4786, 0.2654, 0.7745], ["Al", 0.9488, 0.4241, 0.7341], ["O", 0.2264, 0.9179, 0.7318], ["Al", 0.6518, 0.8642, 0.7587], ["N", 0.6634, 0.3193, 0.8582], ["N", 0.6302, 0.7723, 0.9617], ["O", 0.5085, 0.8371, 0.6828], ["N", 0.2944, 0.6866, 0.7348], ["O", 0.1161, 0.0293, 0.921], ["O", 0.1668, 0.5193, 0.9139], ["O", 0.3844, 0.4244, 0.7222], ["N", 0.7267, 0.5277, 0.6885], ["O", 0.131, 0.5852, 0.8588], ["O", 0.2692, 0.8582, 0.847], ["N", 0.5554, 0.6891, 0.741], ["O", 0.79, 0.5451, 0.8304], ["O", 0.7055, 0.9239, 0.8543], ["Al", 0.8308, 0.9898, 0.6525], ["O", 0.2144, 0.4069, 0.6352], ["O", 0.7654, 0.4054, 0.7375], ["Al", 0.0501, 0.5466, 0.8923], ["N", 0.316, 0.1667, 0.7574], ["Si", 0.7414, 0.2788, 0.8842], ["Si", 0.1994, 0.5322, 0.6494], ["O", 0.4818, 0.6065, 0.9147], ["Si", 0.2328, 0.5871, 0.7656], ["O", 0.6723, 0.1882, 0.6899], ["O", 0.733, 0.602, 0.8793], ["O", 0.6554, 0.212, 0.9131], ["O", 0.8846, 0.816, 0.8331], ["N", 0.8341, 0.6748, 0.7833], ["Al", 0.5342, 0.4983, 0.6958], ["O", 0.5423, 0.0127, 0.9629], ["N", 0.3539, 0.1606, 0.9532], ["Si", 0.0346, 0.6924, 0.9464], ["Al", 0.3343, 0.2665, 0.8547], ["N", 0.4788, 0.3042, 0.6916], ["Al", 0.9607, 0.1789, 0.9471], ["O", 0.4814, 0.4788, 0.9636], ["O", 0.646, 0.3131, 0.9643], ["O", 0.9919, 0.1819, 0.911], ["Al", 0.0094, 0.8248, 0.6486], ["O", 0.6218, 0.4646, 0.9209], ["Al", 0.4809, 0.2989, 0.6517], ["N", 0.2563, 0.8154, 0.6868], ["O", 0.8642, 0.6669, 0.6343], ["Al", 0.7479, 0.1018, 0.7103], ["O", 0.9377, 0.1135, 0.8246], ["Si", 0.1736, 0.5048, 0.9467], ["N", 0.1659, 0.8552, 0.9567], ["Al", 0.8277, 0.0535, 0.8893], ["N", 0.3546, 0.6948, 0.6385], ["Si", 0.157, 0.5425, 0.8287], ["N", 0.6698, 0.8316, 0.6398], ["Al", 0.9039, 0.6561, 0.7035], ["O", 0.5621, 0.9133, 0.783], ["Si", 0.6674, 0.4773, 0.8539], ["O", 0.0553, 0.7347, 0.8155], ["Si", 0.1859, 0.6568, 0.705], ["O", 0.7965, 0.1298, 0.6383], ["O", 0.8225, 0.9102, 0.7643], ["O", 0.8312, 0.2054, 0.9623], ["O", 0.8404, 0.7048, 0.7339], ["N", 0.0115, 0.824, 0.6868], ["Al", 0.4763, 0.7777, 0.7188], ["O", 0.898, 0.3893, 0.8904], ["Si", 0.5056, 0.0186, 0.7894], ["Al", 0.6608, 0.17, 0.9482], ["O", 0.122, 0.3434, 0.9599], ["N", 0.9977, 0.9889, 0.6393], ["O", 0.0595, 0.5281, 0.6369], ["Si", 0.8927, 0.696, 0.8161], ["Si", 0.0869, 0.237, 0.8141], ["O", 0.2313, 0.2429, 0.8852], ["Al", 0.3332, 0.8511, 0.6521], ["O", 0.9579, 0.0157, 0.8756], ["O", 0.553, 0.4751, 0.636], ["Si", 0.2438, 0.0061, 0.934], ["N", 0.9884, 0.6476, 0.9128], ["Al", 0.8096, 0.6218, 0.9137], ["O", 0.4986, 0.6057, 0.6757], ["Al", 0.6637, 0.344, 0.703], ["Si", 0.8992, 0.8179, 0.762], ["Si", 0.5174, 0.7387, 0.6581], ["O", 0.119, 0.1697, 0.7249], ["O", 0.2069, 0.5457, 0.6838], ["O", 0.9145, 0.0031, 0.9605], ["Si", 0.2338, 0.9808, 0.763], ["O", 0.0875, 0.2377, 0.7804], ["Si", 0.4928, 0.6237, 0.9483], ["Al", 0.8736, 0.9566, 0.8406], ["O", 0.0721, 0.5601, 0.9621], ["Al", 0.7252, 0.5145, 0.6496], ["O", 0.0666, 0.4823, 0.7633], ["O", 0.3358, 0.6088, 0.9606], ["O", 0.1108, 0.2297, 0.6758], ["Al", 0.1199, 0.1297, 0.7611], ["N", 0.573, 0.0773, 0.8239], ["O", 0.7427, 0.9746, 0.9204], ["O", 0.3159, 0.189, 0.6364], ["Al", 0.1603, 0.1223, 0.6585], ["O", 0.2999, 0.9635, 0.905], ["N", 0.241, 0.6612, 0.8034], ["Si", 0.7718, 0.8732, 0.9405], ["O", 0.814, 0.7766, 0.9236], ["N", 0.6565, 0.317, 0.6395], ["N", 0.9195, 0.2534, 0.7205], ["Al", 0.6579, 0.1577, 0.6517], ["Al", 0.3137, 0.2299, 0.7155], ["O", 0.495, 0.9578, 0.8747], ["O", 0.8882, 0.6457, 0.9637], ["O", 0.2175, 0.2314, 0.8272], ["Al", 0.7416, 0.5411, 0.7565], ["Si", 0.4546, 0.5209, 0.7517], ["N", 0.386, 0.1292, 0.8576], ["O", 0.7558, 0.145, 0.8706], ["Si", 0.1781, 0.9051, 0.6985], ["O", 0.1786, 0.8528, 0.6344], ["N", 0.0139, 0.5812, 0.7122], ["N", 0.0675, 0.9457, 0.7689], ["Si", 0.0913, 0.1193, 0.897], ["O", 0.5476, 0.1593, 0.7694], ["O", 0.2341, 0.0718, 0.6888], ["O", 0.6266, 0.9556, 0.7296], ["Al", 0.5496, 0.5269, 0.8929], ["Si", 0.2229, 0.8061, 0.814], ["O", 0.4901, 0.0106, 0.6386], ["N", 0.5498, 0.4373, 0.7632], ["Si", 0.3547, 0.9768, 0.8717], ["Al", 0.5164, 0.3377, 0.9464], ["O", 0.4962, 0.2735, 0.8098], ["Si", 0.6214, 0.0109, 0.8518], ["N", 0.4971, 0.4395, 0.8588]]}, "structure_after_r2scan": {"lattice_angstrom": [[9.567, 5.524, 0.0], [-9.567, 5.524, 0.0], [0.0, 0.0, 46.952]], "sites_fractional": [["Ga", 0.009, 0.5039, 0.5989], ["Ga", 0.1711, 0.8344, 0.5951], ["Ga", 0.0023, 0.0017, 0.5984], ["Ga", 0.1749, 0.3445, 0.5982], ["Ga", 0.3432, 0.6722, 0.5974], ["Ga", 0.3301, 0.1677, 0.5963], ["Ga", 0.5082, 0.4983, 0.5979], ["Ga", 0.6683, 0.8319, 0.5998], ["Ga", 0.5013, 0.0011, 0.5974], ["Ga", 0.6665, 0.3295, 0.5983], ["Ga", 0.8389, 0.6683, 0.5946], ["Ga", 0.8338, 0.1638, 0.5982], ["N", 0.1735, 0.6687, 0.583], ["N", 0.337, 0.0044, 0.5835], ["N", 0.1659, 0.1717, 0.5842], ["N", 0.3455, 0.5062, 0.5836], ["N", 0.5064, 0.8387, 0.5837], ["N", 0.5007, 0.3296, 0.5832], ["N", 0.6705, 0.6672, 0.5838], ["N", 0.8348, 0.9988, 0.5844], ["N", 0.6689, 0.1655, 0.5841], ["N", 0.8372, 0.4972, 0.5845], ["N", 0.0046, 0.8368, 0.5829], ["N", 0.0007, 0.3323, 0.585], ["Ga", 0.1675, 0.6664, 0.5421], ["Ga", 0.3345, 0.001, 0.542], ["Ga", 0.166, 0.1675, 0.5426], ["Ga", 0.3354, 0.501, 0.5424], ["Ga", 0.5011, 0.834, 0.5425], ["Ga", 0.5003, 0.3331, 0.5422], ["Ga", 0.6663, 0.667, 0.5425], ["Ga", 0.8331, 0.9995, 0.543], ["Ga", 0.667, 0.1665, 0.5425], ["Ga", 0.834, 0.4988, 0.5427], ["Ga", 0.0006, 0.8344, 0.5418], ["Ga", 0.9999, 0.333, 0.5431], ["N", 0.0, 0.5, 0.5286], ["N", 0.1667, 0.8333, 0.5286], ["N", 0.0, 0.0, 0.5286], ["N", 0.1667, 0.3333, 0.5286], ["N", 0.3333, 0.6667, 0.5286], ["N", 0.3333, 0.1667, 0.5286], ["N", 0.5, 0.5, 0.5286], ["N", 0.6667, 0.8333, 0.5286], ["N", 0.5, 0.0, 0.5286], ["N", 0.6667, 0.3333, 0.5286], ["N", 0.8333, 0.6667, 0.5286], ["N", 0.8333, 0.1667, 0.5286], ["Ga", 0.0, 0.5, 0.4869], ["Ga", 0.1667, 0.8333, 0.4869], ["Ga", 0.0, 0.0, 0.4869], ["Ga", 0.1667, 0.3333, 0.4869], ["Ga", 0.3333, 0.6667, 0.4869], ["Ga", 0.3333, 0.1667, 0.4869], ["Ga", 0.5, 0.5, 0.4869], ["Ga", 0.6667, 0.8333, 0.4869], ["Ga", 0.5, 0.0, 0.4869], ["Ga", 0.6667, 0.3333, 0.4869], ["Ga", 0.8333, 0.6667, 0.4869], ["Ga", 0.8333, 0.1667, 0.4869], ["N", 0.1667, 0.6667, 0.4733], ["N", 0.3333, 1.0, 0.4733], ["N", 0.1667, 0.1667, 0.4733], ["N", 0.3333, 0.5, 0.4733], ["N", 0.5, 0.8333, 0.4733], ["N", 0.5, 0.3333, 0.4733], ["N", 0.6667, 0.6667, 0.4733], ["N", 0.8333, 1.0, 0.4733], ["N", 0.6667, 0.1667, 0.4733], ["N", 0.8333, 0.5, 0.4733], ["N", 0.0, 0.8333, 0.4733], ["N", 1.0, 0.3333, 0.4733], ["Ga", 0.1667, 0.6667, 0.4316], ["Ga", 0.3333, 1.0, 0.4316], ["Ga", 0.1667, 0.1667, 0.4316], ["Ga", 0.3333, 0.5, 0.4316], ["Ga", 0.5, 0.8333, 0.4316], ["Ga", 0.5, 0.3333, 0.4316], ["Ga", 0.6667, 0.6667, 0.4316], ["Ga", 0.8333, 1.0, 0.4316], ["Ga", 0.6667, 0.1667, 0.4316], ["Ga", 0.8333, 0.5, 0.4316], ["Ga", 0.0, 0.8333, 0.4316], ["Ga", 1.0, 0.3333, 0.4316], ["N", 0.0, 0.5, 0.418], ["N", 0.1667, 0.8333, 0.418], ["N", 0.0, 0.0, 0.418], ["N", 0.1667, 0.3333, 0.418], ["N", 0.3333, 0.6667, 0.418], ["N", 0.3333, 0.1667, 0.418], ["N", 0.5, 0.5, 0.418], ["N", 0.6667, 0.8333, 0.418], ["N", 0.5, 0.0, 0.418], ["N", 0.6667, 0.3333, 0.418], ["N", 0.8333, 0.6667, 0.418], ["N", 0.8333, 0.1667, 0.418], ["Ga", 0.0, 0.5, 0.3763], ["Ga", 0.1667, 0.8333, 0.3763], ["Ga", 0.0, 0.0, 0.3763], ["Ga", 0.1667, 0.3333, 0.3763], ["Ga", 0.3333, 0.6667, 0.3763], ["Ga", 0.3333, 0.1667, 0.3763], ["Ga", 0.5, 0.5, 0.3763], ["Ga", 0.6667, 0.8333, 0.3763], ["Ga", 0.5, 0.0, 0.3763], ["Ga", 0.6667, 0.3333, 0.3763], ["Ga", 0.8333, 0.6667, 0.3763], ["Ga", 0.8333, 0.1667, 0.3763], ["N", 0.1667, 0.6667, 0.3627], ["N", 0.3333, 1.0, 0.3627], ["N", 0.1667, 0.1667, 0.3627], ["N", 0.3333, 0.5, 0.3627], ["N", 0.5, 0.8333, 0.3627], ["N", 0.5, 0.3333, 0.3627], ["N", 0.6667, 0.6667, 0.3627], ["N", 0.8333, 1.0, 0.3627], ["N", 0.6667, 0.1667, 0.3627], ["N", 0.8333, 0.5, 0.3627], ["N", 0.0, 0.8333, 0.3627], ["N", 1.0, 0.3333, 0.3627], ["H", 0.3333, 1.0, 0.341], ["H", 0.1667, 0.1667, 0.341], ["H", 0.3333, 0.5, 0.341], ["H", 0.5, 0.8333, 0.341], ["H", 0.6667, 0.6667, 0.341], ["H", 0.6667, 0.1667, 0.341], ["H", 0.8333, 0.5, 0.341], ["H", 0.0, 0.8333, 0.341], ["H", 1.0, 0.3333, 0.341], ["Ga", 0.0012, 0.5051, 0.0012], ["Ga", 0.1703, 0.845, 0.9973], ["Ga", 0.9848, 0.9957, 0.999], ["Ga", 0.1618, 0.3324, 0.0005], ["Ga", 0.3305, 0.6652, 0.0021], ["Ga", 0.3333, 0.1615, 0.9938], ["Ga", 0.4975, 0.4954, 0.0031], ["Ga", 0.6563, 0.8252, 0.0], ["Ga", 0.4988, 0.9991, 0.9996], ["Ga", 0.6633, 0.3313, 0.0028], ["Ga", 0.8368, 0.6648, 0.0001], ["Ga", 0.8245, 0.1681, 0.0019], ["N", 0.1677, 0.6739, 0.0135], ["N", 0.3337, 0.0031, 0.013], ["N", 0.1611, 0.1628, 0.01], ["N", 0.3282, 0.4966, 0.0143], ["N", 0.4942, 0.8292, 0.0142], ["N", 0.4917, 0.3267, 0.0138], ["N", 0.6681, 0.6624, 0.0142], ["N", 0.822, 0.9976, 0.014], ["N", 0.6626, 0.1661, 0.0158], ["N", 0.8333, 0.4977, 0.0145], ["N", 0.9987, 0.8379, 0.013], ["N", 0.9977, 0.3353, 0.0139], ["Ga", 0.1672, 0.669, 0.0553], ["Ga", 0.3334, 0.0008, 0.0543], ["Ga", 0.1668, 0.1654, 0.0538], ["Ga", 0.3324, 0.4995, 0.056], ["Ga", 0.4997, 0.8337, 0.0556], ["Ga", 0.4977, 0.3309, 0.0553], ["Ga", 0.6679, 0.6666, 0.0555], ["Ga", 0.8319, 0.9994, 0.0554], ["Ga", 0.6659, 0.1661, 0.0563], ["Ga", 0.8334, 0.4998, 0.0558], ["Ga", 0.0004, 0.8343, 0.0547], ["Ga", 0.9996, 0.3337, 0.0556], ["N", 0.0, 0.5, 0.0689], ["N", 0.1667, 0.8333, 0.0689], ["N", 0.0, 0.0, 0.0689], ["N", 0.1667, 0.3333, 0.0689], ["N", 0.3333, 0.6667, 0.0689], ["N", 0.3333, 0.1667, 0.0689], ["N", 0.5, 0.5, 0.0689], ["N", 0.6667, 0.8333, 0.0689], ["N", 0.5, 0.0, 0.0689], ["N", 0.6667, 0.3333, 0.0689], ["N", 0.8333, 0.6667, 0.0689], ["N", 0.8333, 0.1667, 0.0689], ["Ga", 0.0, 0.5, 0.1106], ["Ga", 0.1667, 0.8333, 0.1106], ["Ga", 0.0, 0.0, 0.1106], ["Ga", 0.1667, 0.3333, 0.1106], ["Ga", 0.3333, 0.6667, 0.1106], ["Ga", 0.3333, 0.1667, 0.1106], ["Ga", 0.5, 0.5, 0.1106], ["Ga", 0.6667, 0.8333, 0.1106], ["Ga", 0.5, 0.0, 0.1106], ["Ga", 0.6667, 0.3333, 0.1106], ["Ga", 0.8333, 0.6667, 0.1106], ["Ga", 0.8333, 0.1667, 0.1106], ["N", 0.1667, 0.6667, 0.1243], ["N", 0.3333, 1.0, 0.1243], ["N", 0.1667, 0.1667, 0.1243], ["N", 0.3333, 0.5, 0.1243], ["N", 0.5, 0.8333, 0.1243], ["N", 0.5, 0.3333, 0.1243], ["N", 0.6667, 0.6667, 0.1243], ["N", 0.8333, 1.0, 0.1243], ["N", 0.6667, 0.1667, 0.1243], ["N", 0.8333, 0.5, 0.1243], ["N", 0.0, 0.8333, 0.1243], ["N", 1.0, 0.3333, 0.1243], ["Ga", 0.1667, 0.6667, 0.1659], ["Ga", 0.3333, 1.0, 0.1659], ["Ga", 0.1667, 0.1667, 0.1659], ["Ga", 0.3333, 0.5, 0.1659], ["Ga", 0.5, 0.8333, 0.1659], ["Ga", 0.5, 0.3333, 0.1659], ["Ga", 0.6667, 0.6667, 0.1659], ["Ga", 0.8333, 1.0, 0.1659], ["Ga", 0.6667, 0.1667, 0.1659], ["Ga", 0.8333, 0.5, 0.1659], ["Ga", 0.0, 0.8333, 0.1659], ["Ga", 1.0, 0.3333, 0.1659], ["N", 0.0, 0.5, 0.1796], ["N", 0.1667, 0.8333, 0.1796], ["N", 0.0, 0.0, 0.1796], ["N", 0.1667, 0.3333, 0.1796], ["N", 0.3333, 0.6667, 0.1796], ["N", 0.3333, 0.1667, 0.1796], ["N", 0.5, 0.5, 0.1796], ["N", 0.6667, 0.8333, 0.1796], ["N", 0.5, 0.0, 0.1796], ["N", 0.6667, 0.3333, 0.1796], ["N", 0.8333, 0.6667, 0.1796], ["N", 0.8333, 0.1667, 0.1796], ["Ga", 0.0, 0.5, 0.2213], ["Ga", 0.1667, 0.8333, 0.2213], ["Ga", 0.0, 0.0, 0.2213], ["Ga", 0.1667, 0.3333, 0.2213], ["Ga", 0.3333, 0.6667, 0.2213], ["Ga", 0.3333, 0.1667, 0.2213], ["Ga", 0.5, 0.5, 0.2213], ["Ga", 0.6667, 0.8333, 0.2213], ["Ga", 0.5, 0.0, 0.2213], ["Ga", 0.6667, 0.3333, 0.2213], ["Ga", 0.8333, 0.6667, 0.2213], ["Ga", 0.8333, 0.1667, 0.2213], ["N", 0.1667, 0.6667, 0.2349], ["N", 0.3333, 1.0, 0.2349], ["N", 0.1667, 0.1667, 0.2349], ["N", 0.3333, 0.5, 0.2349], ["N", 0.5, 0.8333, 0.2349], ["N", 0.5, 0.3333, 0.2349], ["N", 0.6667, 0.6667, 0.2349], ["N", 0.8333, 1.0, 0.2349], ["N", 0.6667, 0.1667, 0.2349], ["N", 0.8333, 0.5, 0.2349], ["N", 0.0, 0.8333, 0.2349], ["N", 1.0, 0.3333, 0.2349], ["H", 0.3333, 1.0, 0.2566], ["H", 0.1667, 0.1667, 0.2566], ["H", 0.3333, 0.5, 0.2566], ["H", 0.5, 0.8333, 0.2566], ["H", 0.6667, 0.6667, 0.2566], ["H", 0.6667, 0.1667, 0.2566], ["H", 0.8333, 0.5, 0.2566], ["H", 0.0, 0.8333, 0.2566], ["H", 1.0, 0.3333, 0.2566], ["Si", 0.0076, 0.1866, 0.7034], ["Si", 0.5299, 0.1976, 0.8369], ["O", 0.0989, 0.3806, 0.8254], ["O", 0.8533, 0.0409, 0.6899], ["N", 0.3179, 0.9366, 0.79], ["O", 0.3267, 0.5099, 0.7725], ["Si", 0.4785, 0.2628, 0.7748], ["Al", 0.947, 0.4211, 0.7342], ["O", 0.2333, 0.9188, 0.7317], ["Al", 0.651, 0.8601, 0.7593], ["N", 0.6646, 0.3199, 0.8583], ["N", 0.6273, 0.7726, 0.9612], ["O", 0.5061, 0.8311, 0.6834], ["N", 0.292, 0.6827, 0.735], ["O", 0.1151, 0.0292, 0.9213], ["O", 0.1638, 0.5203, 0.9134], ["O", 0.383, 0.4221, 0.7227], ["N", 0.7249, 0.5245, 0.6886], ["O", 0.1072, 0.5745, 0.858], ["O", 0.274, 0.8529, 0.8478], ["N", 0.5541, 0.6862, 0.7411], ["O", 0.7899, 0.544, 0.8305], ["O", 0.7096, 0.9287, 0.8564], ["Al", 0.8289, 0.9858, 0.6531], ["O", 0.2136, 0.4051, 0.635], ["O", 0.7629, 0.4003, 0.7372], ["Al", 0.0411, 0.5432, 0.8926], ["N", 0.3159, 0.1643, 0.7576], ["Si", 0.7343, 0.2777, 0.8856], ["Si", 0.1984, 0.5297, 0.6497], ["O", 0.4792, 0.606, 0.9141], ["Si", 0.2297, 0.5838, 0.7659], ["O", 0.6685, 0.183, 0.6901], ["O", 0.731, 0.6024, 0.8788], ["O", 0.6377, 0.207, 0.9133], ["O", 0.8645, 0.8088, 0.8309], ["N", 0.8429, 0.6678, 0.7823], ["Al", 0.5339, 0.4972, 0.6968], ["O", 0.5373, 0.0112, 0.9627], ["N", 0.3545, 0.1616, 0.9529], ["Si", 0.0324, 0.6955, 0.9459], ["Al", 0.3341, 0.2643, 0.8548], ["N", 0.4782, 0.3025, 0.6919], ["Al", 0.9542, 0.1753, 0.9459], ["O", 0.4797, 0.4789, 0.9631], ["O", 0.6452, 0.3134, 0.9641], ["O", 0.9929, 0.1832, 0.9101], ["Al", 0.009, 0.8217, 0.6493], ["O", 0.6211, 0.4666, 0.9206], ["Al", 0.4798, 0.2976, 0.6522], ["N", 0.2533, 0.8114, 0.6868], ["O", 0.8641, 0.6645, 0.6343], ["Al", 0.7468, 0.0997, 0.711], ["O", 0.9349, 0.1137, 0.8252], ["Si", 0.1699, 0.5041, 0.9461], ["N", 0.1653, 0.8564, 0.9567], ["Al", 0.827, 0.0509, 0.8883], ["N", 0.3537, 0.6922, 0.6386], ["Si", 0.1456, 0.5376, 0.8285], ["N", 0.6675, 0.8293, 0.6398], ["Al", 0.903, 0.6541, 0.7037], ["O", 0.5608, 0.91, 0.7835], ["Si", 0.6665, 0.4764, 0.8536], ["O", 0.0565, 0.7491, 0.818], ["Si", 0.1841, 0.6539, 0.7054], ["O", 0.7943, 0.1259, 0.6382], ["O", 0.8208, 0.9025, 0.765], ["O", 0.8266, 0.2028, 0.9619], ["O", 0.8352, 0.7008, 0.7335], ["N", 0.0109, 0.8236, 0.6872], ["Al", 0.4747, 0.7758, 0.7198], ["O", 0.887, 0.3871, 0.8952], ["Si", 0.5051, 0.0157, 0.79], ["Al", 0.6556, 0.1676, 0.9478], ["O", 0.1179, 0.3426, 0.9594], ["N", 0.9965, 0.9856, 0.6393], ["O", 0.0593, 0.526, 0.6366], ["Si", 0.8906, 0.6948, 0.8158], ["Si", 0.0861, 0.2336, 0.8144], ["O", 0.2337, 0.2428, 0.8858], ["Al", 0.3327, 0.848, 0.6527], ["O", 0.9606, 0.0134, 0.8755], ["O", 0.5546, 0.4726, 0.6352], ["Si", 0.2434, 0.0064, 0.9338], ["N", 0.9875, 0.6529, 0.9124], ["Al", 0.8079, 0.6237, 0.9129], ["O", 0.4967, 0.5984, 0.675], ["Al", 0.662, 0.3408, 0.7034], ["Si", 0.8991, 0.812, 0.7618], ["Si", 0.5165, 0.7345, 0.6587], ["O", 0.1178, 0.1663, 0.7248], ["O", 0.2046, 0.5428, 0.6839], ["O", 0.913, 0.0024, 0.9605], ["Si", 0.2346, 0.978, 0.7631], ["O", 0.0856, 0.2316, 0.7807], ["Si", 0.4904, 0.6231, 0.9477], ["Al", 0.8735, 0.9562, 0.8406], ["O", 0.0692, 0.5593, 0.9618], ["Al", 0.7247, 0.5124, 0.65], ["O", 0.0643, 0.4768, 0.7633], ["O", 0.3329, 0.6083, 0.9601], ["O", 0.1064, 0.2268, 0.6755], ["Al", 0.1185, 0.1249, 0.7611], ["N", 0.5754, 0.0767, 0.8244], ["O", 0.747, 0.981, 0.9207], ["O", 0.3149, 0.1883, 0.6364], ["Al", 0.1588, 0.1197, 0.6591], ["O", 0.2967, 0.961, 0.9051], ["N", 0.2306, 0.6572, 0.8035], ["Si", 0.7701, 0.8739, 0.9403], ["O", 0.8106, 0.7775, 0.923], ["N", 0.6551, 0.3136, 0.6394], ["N", 0.9182, 0.2519, 0.72], ["Al", 0.6561, 0.1543, 0.6522], ["Al", 0.3149, 0.2281, 0.7162], ["O", 0.4965, 0.9585, 0.8758], ["O", 0.8871, 0.6486, 0.9636], ["O", 0.2136, 0.2235, 0.8277], ["Al", 0.7409, 0.5366, 0.7561], ["Si", 0.4531, 0.5191, 0.7523], ["N", 0.3856, 0.1265, 0.8576], ["O", 0.7553, 0.1484, 0.8718], ["Si", 0.1781, 0.9033, 0.6989], ["O", 0.1775, 0.8501, 0.6344], ["N", 0.0121, 0.5784, 0.7121], ["N", 0.0676, 0.9413, 0.7679], ["Si", 0.0921, 0.1192, 0.897], ["O", 0.5473, 0.1562, 0.7699], ["O", 0.234, 0.0701, 0.6888], ["O", 0.6263, 0.9524, 0.7301], ["Al", 0.5475, 0.5269, 0.8922], ["Si", 0.2214, 0.8061, 0.8148], ["O", 0.4892, 0.0069, 0.6385], ["N", 0.5491, 0.4341, 0.7631], ["Si", 0.355, 0.9749, 0.872], ["Al", 0.5169, 0.3366, 0.9454], ["O", 0.4967, 0.272, 0.8101], ["Si", 0.6225, 0.0135, 0.8529], ["N", 0.4962, 0.4378, 0.8584]]}, "definitions": "The barrier for holes is the channel's valence edge less the insulator's, and that for electrons is the insulator's conduction edge less the channel's. By our own rule, the glass's valence edge passes over one filled level for every 20 anions, which in oxides usually puts it 0.2 to 0.7 eV under the highest, and with nitrogen can put it further. Its conduction edge passes over up to as many empty levels that are spread over fewer than ten atoms.", "run_times": ["r²SCAN and HSE06 on the channel's crystal (4 atoms): 11 s on 16 vCPUs (Intel Xeon).", "melt, quench and vibrations of the glass with PET-MAD, 6 runs (126 atoms): 1,967 to 2,327 s each on 4 vCPUs (Intel Xeon).", "r²SCAN relaxation of the glass in the DFT code, 6 runs (126 atoms): 115 to 253 s each on 16 vCPUs (AMD EPYC, Intel Xeon).", "levels of the glass in the DFT code, once with HSE06 and twice with dielectric-dependent PBE0, 6 runs (126 atoms): 173 to 290 s each on 16 vCPUs (AMD EPYC, Intel Xeon).", "melt and quench of the insulator on the channel with PET-MAD, 10 runs (307 atoms): 826 to 2,222 s each on 16 vCPUs (AMD EPYC, Intel Xeon).", "r²SCAN relaxation of the stack in the DFT code, 10 runs (397 atoms): 378 to 1,148 s each on 16 vCPUs (Intel Xeon)."]}